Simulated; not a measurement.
{"fragment": "SiBr", "formula": "SiBr", "face": "tetragonal MoSi₂(112)", "about": "Part of a network of reactions for the thermal atomic layer deposition of MoSi2 on itself. The slab was cut from the crystal at rev-vdW-DF2's lattice (a = 3.215, c = 7.867 Å), and is 8.3 Å thick, with its lowest 57% of atoms held and Si outermost. In rev-vdW-DF2 it had the lowest surface energy of 19 endings of 9 low-index faces that aren't polar, each in its smallest cell, at chemical potentials midway between those of the film's equilibria with its two neighbouring solids. In rev-vdW-DF2's tests of this slab with Cl, CO and an adatom, a finer k-mesh than the energies' moved an energy of adsorption by up to 0.02 eV (1.8%), a wider cell (where the site was the same) by 0.03 eV (2.3%), and more held layers by 0.09 eV (7.4%), where the percentages are of those energies' mean size. Its outer atoms shift off their symmetric places, in patterns that lie within 0.02 eV a cell of one another. The film is taken to be this form of the crystal, though it may grow in another, or be amorphous.", "method": "Plane-wave PAW DFT. rev-vdW-DF2 made the structures and vibrations, from starts that learned potentials proposed, and r²SCAN+rVV10, optB88-vdW and RPBE are single points on those structures. optB88-vdW is close kin to rev-vdW-DF2, so their agreement shows little, and RPBE has no dispersion, so it binds large fragments too weakly. A star marks what is adsorbed. Each fragment is alone in its cell on a clean face, where a film that grows is crowded and rough. Energies are electronic, with no zero-point energy unless they say so. The slab is Mo24Si60, with its lowest 48 atoms held, in a cell of 1.24 nm² by 25 Å, with a dipole correction. Its k-mesh is 2×2 shifted for structures and 3×3 for energies, which are extrapolated from a Gaussian smearing of 0.2 eV. Each energy had a search for lower electronic states. rev-vdW-DF2's also tested for a magnet, and the other methods have spin only where it found one. Free molecules and solids were relaxed in rev-vdW-DF2 too, in cells and meshes of their own, and each method has one cutoff for them and the slab. Atoms count as bonded within 1.22 times the sum of their covalent radii plus 0.1 Å, and hollows of different stacking aren't told apart. Wavenumbers are with the slab held still, so by the reduced mass the stretch of a bond to one of its atoms is too low, by up to about half where that atom is much the lighter.", "search": "The learned potential PET-MAD relaxed 40 starts, which were made by docking it at random sites. It then tried 16 changes to the lowest. Another learned potential relaxed 48 more starts. DFT relaxed 5 of the proposed structures.", "known_errors": ["Against 9 binding energies of H, O and small molecules on Ru, Rh and Ir, derived from measurements, the mean absolute error was 0.33 eV (29% of the mean size) in rev-vdW-DF2, 0.49 (43%) in r²SCAN+rVV10, 0.33 (29%) in optB88-vdW and 0.29 (25%) in RPBE. In rev-vdW-DF2, all of them were too strong. RPBE's error is mostly that of NH₃ and two alkanes, which it binds too weakly or not at all. In rev-vdW-DF2, 7 differences between them of over 0.2 eV (0.61 on average) were 25% off, and 100% had the right sign. So rev-vdW-DF2 missed our pass mark (0.2 eV and 25%, with differences under 50% off and 85% right in sign). Trends between faces are barely tested. No measured case had a halogen, a precursor or a large ligand, or was on Mo or a compound.", "A random 75 early fragments were searched again, about three times as hard and from another seed. In rev-vdW-DF2 that found a state over 0.1 eV lower (3% of a mean formation energy) in 6 of them, by at most 0.8 eV. The larger ones among them had had about 50 to 65 starts on PET-MAD, where later ones have 112."], "first_starts_that_became_something_else_on_PET-MAD": {"Br* + Si*": 6}, "formation_energy_eV": {"reaction": "SiH4(g) + HBr(g) → SiBr* + 2.5 H2(g)", "rev-vdW-DF2": -1.17, "r²SCAN+rVV10": -1.19, "optB88-vdW": -1.05, "RPBE": -0.68, "range": "0.51 eV, 50% of their mean size (0.14 eV without RPBE)", "signs": "agree"}, "in_rev-vdW-DF2": {"bonded": "Si to 1 Mo and 4 Si", "bonds_to_the_slab_Å": {"Si1–Si(s)": [2.39, 2.48, 2.54, 2.58], "Si1–Mo(s)": [2.65]}, "own_bonds_Å": {"Si1–Br2": 2.27}, "bader_charge_e": -0.16, "bader_charges_e": {"Si1": 0.46, "Br2": -0.62}, "work_function_eV": {"clean": 4.58, "with_it": 4.75}, "d_band_centre_of_the_bonded_atoms_when_clean_eV": -0.28, "largest_move_of_a_slab_atom_Å": 0.64, "wavenumbers_cm-1": "37 45 122 176 238 433", "poses_and_their_eV_above_it_on_the_structures_mesh": [["Si to 1 Mo and 4 Si", 0.0], ["Si to 1 Mo and 2 Si", 0.02], ["Si to 1 Mo and 3 Si", 0.13]], "structure_Å": "Si1 0.00 0.00 0.54; Br2 0.59 -0.24 2.72; Si(s) 0.49 -0.44 -1.84; Mo(s) -0.31 2.01 -1.16; Si(s) -1.19 -2.02 -0.44; Si(s) 2.10 1.17 -0.41; Si(s) -2.23 0.73 0.09"}, "doubts": ["Some of these results are doubtful; see the notes after them."], "notes_on_the_results": {"doubts": ["It moves distant atoms of the slab by up to 0.43 Å, so its energy may include a change of the face itself."]}, "run_times": ["a search for a fragment's poses with the learned potential PET-MAD (86 atoms): 206 s on 16 vCPUs (AMD EPYC).", "relaxations with a learned potential, and not DFT (86 atoms): 9 s on one shared H100.", "rev-vdW-DF2 relaxation of a slab, 6 runs (84 to 86 atoms): 23 to 154 s each on 16 vCPUs (AMD EPYC).", "rev-vdW-DF2 single point on a slab, with a search for lower electronic states, 4 runs (84 to 86 atoms): 16 to 286 s each on 16 vCPUs (AMD EPYC).", "r²SCAN+rVV10 single point on a slab, with a search for lower electronic states, 2 runs (84 to 86 atoms): 92 to 145 s each on 16 vCPUs (AMD EPYC).", "optB88-vdW single point on a slab, with a search for lower electronic states, 2 runs (84 to 86 atoms): 29 to 46 s each on 16 vCPUs (AMD EPYC).", "RPBE single point on a slab, with a search for lower electronic states, 2 runs (84 to 86 atoms): 41 to 43 s each on 16 vCPUs (AMD EPYC).", "rev-vdW-DF2 force constants of an adsorbate by finite differences in the DFT code (86 atoms): 183 s on 16 vCPUs (AMD EPYC)."]}